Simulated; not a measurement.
{"formula": "Na6MnTe4", "space_group": "P6_3mc", "property": "a calculation that gave no result", "of": {"calculation": "magnetocrystalline anisotropy", "settings": {"functional": "r2SCAN", "self-consistent": false}}, "method": {"name": "magnetocrystalline anisotropy, for the crystal as relaxed in r²SCAN+rVV10", "program": "dft"}, "notes": ["The remaining notes are on the crystal's structure and ground state.", "Without a U, the gap in r²SCAN+rVV10 of a compound with moments on an open d shell can be several times too narrow.", "With spin–orbit coupling a gap in r²SCAN+rVV10 is usually too narrow, so it needn't be nearer the real one than the gap without.", "r²SCAN+rVV10 can choose the wrong magnetic order, or give one to a crystal that really has none."], "caution": "The crystal's structure or ground state is in some doubt; see the notes after the results.", "structure": {"cell": {"a": 9.999, "c": 7.62}, "sites": [["Na", "6c", 0.1498, 0.8502, 0], ["Na", "6c", 0.4738, 0.5262, 0.3271], ["Mn", "2b", "1/3", "2/3", 0.7056], ["Te", "2b", "1/3", "2/3", 0.0644], ["Te", "6c", 0.1842, 0.8158, 0.5964]], "relaxed_in": "r²SCAN+rVV10", "starting_structure": "a measured one from the Crystallography Open Database"}, "ground_state": {"method": "r²SCAN+rVV10", "program": "dft", "energy_above_hull_meV_per_atom": 6, "magnetic_order": "antiferromagnetic"}, "notes_on_the_results": {"notes": ["The anisotropy is not settled, since the spins' response to spin–orbit coupling comes out unstable. An unstable response may be the method's fault, or the calculated collinear order may be no minimum.", "The remaining notes are on the crystal's structure and ground state.", "The ground state's band edges weren't searched for again with spin–orbit coupling, so its gap with that may be too wide."]}, "run_times": {"this_calculation": ["r²SCAN single point with force-theorem magnetic anisotropy, stopped by an error, 3 runs (44 atoms, 16 k-points, spin-polarised): 13 to 22 min each on 16 vCPUs (AMD EPYC), summing to 49 min."]}}